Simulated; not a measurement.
{"formula": "Er2S3", "space_group": "Pnma", "property": "band gap", "method": {"name": "HSE06, without phonons or spin–orbit coupling", "program": "our DFT code", "known_error": "In our tests on six semiconductors with 4f electrons in the core, HSE06's gap was narrower than the measured one, mostly an edge of absorption, by 0.35 eV on average and by up to 0.6."}, "notes": ["Real 4f levels can lie within the gap, and absorb light below it.", "The remaining notes are on the crystal's structure and ground state.", "A real form can lie above another if it is made at high pressure or temperature. DFT can also misrank two forms, as r²SCAN puts rutile above anatase, and hcp Co above bcc.", "Er is calculated as trivalent, with its 4f electrons held in the core, so their moment and levels are left out. Its PAW file is pslibrary's, regenerated with an added f projector that was set by agreement with VASP."], "caution": "The crystal's structure or ground state is in some doubt; see the notes after the results.", "values": {"band_gap_eV": 1.38, "gap_type": "direct", "valence_top_at": "Γ", "conduction_bottom_at": "Γ", "least_direct_gap_eV": 1.38}, "measured": ["Measured on Er2S3 (monoclinic, P21/m): band gap 2.58 eV (single crystal)."], "structure": {"cell": {"a": 10.512, "b": 3.818, "c": 10.408}, "sites": [["Er", "4c", 0.0105, 0.25, 0.1868], ["Er", "4c", 0.1917, 0.25, 0.5039], ["S", "4c", 0.1187, 0.25, 0.9443], ["S", "4c", 0.2733, 0.25, 0.1944], ["S", "4c", 0.4538, 0.25, 0.8729]], "relaxed_in": "r²SCAN", "starting_structure": "a calculated one from the Materials Project"}, "ground_state": {"method": "r²SCAN", "program": "our DFT code", "energy_above_hull_meV_per_atom": 21, "band_gap_eV": 0.93, "magnetic_order_without_4f_moments": "none"}, "notes_on_the_results": {"notes": ["The remaining notes are on the crystal's structure and ground state.", "The crystal lies 21 meV per atom above another structure of this formula, one built by analogy with a form of Tm₂S₃, in space group Ia-3."]}, "run_times": {"this_property": ["Our DFT code, HSE06 single point with band energies (20 atoms, 63 k-points, bands at 3 k-points): 3.8 min on 32 vCPUs (AMD EPYC)."]}}